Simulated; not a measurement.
{"formula": "BaY3Ir", "space_group": "P2_1/m", "property": "electric field gradients and quadrupole couplings", "method": {"name": "r²SCAN", "program": "dft", "known_error": "These runs use the DFT code's usual PAW data, as the ground state did."}, "notes": ["The gradients are for atoms at rest. Vzz is the tensor's principal value of largest size. A coupling is the size of eQVzz/h, for the isotope's tabulated quadrupole moment Q (Stone, IAEA, INDC(NDS)-0833, 2021). A site's number counts its element's sites in the structure's order.", "Spin–orbit coupling is left out, which can move the gradients at and beside Ir. In our tests it moved some heavy elements' by next to nothing, and Bi's in Bi₂Se₃ by over half.", "The gradients are those of the magnetic state, whose order, uneven filling of the orbitals or slight distortion can give a site a gradient or an asymmetry that the structure's symmetry forbids. Where it makes a site's atoms differ, the largest is given. An NQR line leaves out the hyperfine field of that order, which would split it."], "caution": "Some of these results are doubtful; see the notes after them.", "structure": {"cell": {"a": 9.284, "b": 3.782, "c": 9.726, "beta": 104.53}, "sites": [["Ba", "2e", 0.202, 0.25, 0.0245], ["Y", "2e", 0.5925, 0.25, 0.223], ["Y", "2e", 0.6637, 0.25, 0.5886], ["Y", "2e", 0.9762, 0.25, 0.3486], ["Ir", "2e", 0.2341, 0.25, 0.5857]], "relaxed_in": "r²SCAN", "starting_structure": "a calculated one from the Alexandria database"}, "values": {"sites": {"Ba": {"Vzz_1e21_V_per_m2": -11.3, "asymmetry": 0.43, "isotope": "137Ba", "quadrupole_coupling_size_MHz": 64.2, "highest_NQR_line_MHz": 33.1}, "Y1": {"Vzz_1e21_V_per_m2": 5.6, "asymmetry": 0.01}, "Y2": {"Vzz_1e21_V_per_m2": 7.72, "asymmetry": 0.02}, "Y3": {"Vzz_1e21_V_per_m2": -2.93, "asymmetry": 0.87}, "Ir": {"Vzz_1e21_V_per_m2": -23.9, "asymmetry": 0.42, "Vzz_axis": "at 84° to its shortest bond (to Y)", "isotope": "191Ir", "quadrupole_coupling_size_MHz": 472, "highest_NQR_line_MHz": 243}}}, "ground_state": {"method": "r²SCAN", "program": "dft", "energy_above_hull_meV_per_atom": null, "magnetic_order": "antiferromagnetic"}, "notes_on_the_results": {"notes": ["By Löwdin's projections in the DFT code, Ir's d orbitals hold 8.14 electrons, and dxy + dx²−y² − (dxz + dyz)/2 − dz² is +0.03, with z along the axis of Vzz. These counts move charge from anions to cations, so they compare only between sites with like neighbours, and to about 0.03 electron. A positive imbalance makes Vzz more positive, but uneven p orbitals, which aren't counted, often outweigh it.", "The gradient at Ir is less sure than the known error says.", "At Ba, Y1, Y2 and Y3, a coarser mesh of k-points may change the gradient by up to a quarter, or by 0.04 × 10²¹ V/m² where it is small.", "Where the asymmetry is near 1, Vzz's sign and axis say little.", "The remaining notes are on the crystal's structure and ground state.", "Only some starts reach its moments, and DFT often gives such a metal moments that the real one lacks, so this one's may not be real.", "We don't give the energy above the hull, which is in doubt."]}, "run_times": {"this_property": ["r²SCAN single point with electric field gradients (20 atoms, 288 k-points, spin-polarised): 2.6 min on 16 vCPUs (Intel Xeon).", "r²SCAN single point with electric field gradients on a coarser k-mesh as a check (20 atoms, 162 k-points, spin-polarised): 2.0 min on 16 vCPUs (Intel Xeon).", "r²SCAN single point (20 atoms, 160 k-points, spin-polarised): 12 min on 16 vCPUs (AMD EPYC).", "Together these used 4.5 vCPU-hours."]}}